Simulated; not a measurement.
{"formula": "K2Ag2Te3", "space_group": "Cmcm", "property": "Bader charges", "method": {"name": "r²SCAN+rVV10, with Bader's analysis of the density", "program": "our DFT code", "known_error": "In our tests on over 100 crystals, our DFT code's and VASP's mean charges of an element differed by 0.01 e in the median, and by about 0.3 e at most, in perchlorates, where our DFT code's match a calculation with all the electrons."}, "notes": ["A Bader charge is not an oxidation state: in a salt it's usually smaller, and in an alloy it also counts how the atoms share the space.", "Our own script averages the atoms' charges, and gives any maximum of the density on a bond between two like atoms of a non-metal or metalloid to those atoms.", "Electrons between the atoms, as in an electride, count as an atom's unless the density has a maximum there.", "The values leave out spin–orbit coupling.", "The remaining notes are on the crystal's structure and ground state.", "r²SCAN+rVV10 puts Cu's and Ag's filled d levels too high, so such a compound's gap is typically 0.6 to 1.1 eV too narrow, and can close."], "structure": {"cell": {"a": 5.016, "b": 24.326, "c": 7.066}, "sites": [["K", "4c", 0, 0.0206, 0.25], ["K", "4c", 0, 0.8333, 0.25], ["Ag", "8f", 0, 0.3042, 0.5513], ["Te", "4c", 0, 0.2256, 0.25], ["Te", "8f", 0, 0.4154, 0.0504]], "relaxed_in": "r²SCAN+rVV10", "starting_structure": "a calculated one from the Alexandria database"}, "values": {"mean_charges_e": {"K": 0.79, "Ag": 0.09, "Te": -0.59}, "mean_basin_volumes_Å3": {"K": 21.4, "Ag": 22.0, "Te": 42.9}}, "ground_state": {"method": "r²SCAN+rVV10", "program": "our DFT code", "energy_above_hull_meV_per_atom": 45, "magnetic_order": "none"}, "run_times": {"this_property": ["Our DFT code, r²SCAN+rVV10 single point with Bader charges (14 atoms, 200 k-points): 33 s on 16 vCPUs (Intel Xeon)."]}}